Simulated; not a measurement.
{"series": "Responses to fields and strains: HfO2 with 2 In on cation sites and 1 anion vacancy, in a cell of 32 formula units, as a (001) film", "what_changes": "the strain", "about": "These values are gathered from the members' own records, and the series may have further members that aren't given here. A pair of members is compared in the methods that have both. The methods disagree on it if two put it in opposite orders, each by more than any stated margin, and it's otherwise too close to tell if one is within that margin. Signs are counted likewise. A percentage is null where the mean size is within the margin. Agreement between methods doesn't show that they're right.", "quantities": [{"quantity": "the polar phase's static permittivity normal to the film", "methods_and_checks": ["DFT, for one domain at 0 K, from structures that the learned potential PET-MAD proposed. Each functional has its own relaxations. Against measurements, the static permittivity of stress-free cells in r²SCAN+rVV10 had errors of −31 to +145% (8 values) in HfO2 and its alloys and −11 to +27% (6 values) in ZrO2 and its alloys."], "members": [{"member": "-2%", "r²SCAN+rVV10": 20.9, "r²SCAN": 21.3, "PBEsol": 21.8, "LDA": 20.8}, {"member": "0%", "r²SCAN+rVV10": 21.5, "r²SCAN": 22.2, "PBEsol": 22.6, "LDA": 21.3}, {"member": "2%", "r²SCAN+rVV10": 23.4, "r²SCAN": 24.7, "PBEsol": 24.6, "LDA": 22.7}], "agreement": {"margin": 0.2, "all methods": {"on_each_member's_sign": {"agree": 3, "disagree": 0}, "on_each_pair's_order": {"agree": 3, "disagree": 0}}, "r²SCAN against r²SCAN+rVV10": {"on_each_member's_sign": {"agree": 3, "disagree": 0}, "on_each_pair's_order": {"agree": 3, "disagree": 0}, "mean_difference": 0.8, "mean_absolute_difference_as_percent_of_the_mean_size": 3.6, "mean_absolute_difference_in_changes_between_members_as_percent_of_their_mean_size": 36.0}, "PBEsol against r²SCAN+rVV10": {"on_each_member's_sign": {"agree": 3, "disagree": 0}, "on_each_pair's_order": {"agree": 3, "disagree": 0}, "mean_difference": 1.07, "mean_absolute_difference_as_percent_of_the_mean_size": 4.9, "mean_absolute_difference_in_changes_between_members_as_percent_of_their_mean_size": 12.0}, "LDA against r²SCAN+rVV10": {"on_each_member's_sign": {"agree": 3, "disagree": 0}, "on_each_pair's_order": {"agree": 3, "disagree": 0}, "mean_difference": -0.333, "mean_absolute_difference_as_percent_of_the_mean_size": 1.5, "mean_absolute_difference_in_changes_between_members_as_percent_of_their_mean_size": 24.0}}}, {"quantity": "the polar phase's e33, in C/m²", "methods_and_checks": ["DFT, for one domain at 0 K, from structures that the learned potential PET-MAD proposed. Each functional has its own relaxations. Signs are for an axis along the polarisation, as counted from the fluorite structure. This quantity wasn't checked against measurements in HfO2 or ZrO2."], "members": [{"member": "-2%", "r²SCAN+rVV10": -0.66, "r²SCAN": -0.51, "PBEsol": -0.61, "LDA": -0.77}, {"member": "0%", "r²SCAN+rVV10": -1.19, "r²SCAN": -1.09, "PBEsol": -1.14, "LDA": -1.26}, {"member": "2%", "r²SCAN+rVV10": -1.79, "r²SCAN": -1.83, "PBEsol": -1.76, "LDA": -1.78}], "agreement": {"margin": 0.015, "all methods": {"on_each_member's_sign": {"agree": 3, "disagree": 0}, "on_each_pair's_order": {"agree": 3, "disagree": 0}}, "r²SCAN against r²SCAN+rVV10": {"on_each_member's_sign": {"agree": 3, "disagree": 0}, "on_each_pair's_order": {"agree": 3, "disagree": 0}, "mean_difference": 0.07, "mean_absolute_difference_as_percent_of_the_mean_size": 8.0, "mean_absolute_difference_in_changes_between_members_as_percent_of_their_mean_size": 16.8}, "PBEsol against r²SCAN+rVV10": {"on_each_member's_sign": {"agree": 3, "disagree": 0}, "on_each_pair's_order": {"agree": 3, "disagree": 0}, "mean_difference": 0.0433, "mean_absolute_difference_as_percent_of_the_mean_size": 3.6, "mean_absolute_difference_in_changes_between_members_as_percent_of_their_mean_size": 1.8}, "LDA against r²SCAN+rVV10": {"on_each_member's_sign": {"agree": 3, "disagree": 0}, "on_each_pair's_order": {"agree": 3, "disagree": 0}, "mean_difference": -0.0567, "mean_absolute_difference_as_percent_of_the_mean_size": 5.2, "mean_absolute_difference_in_changes_between_members_as_percent_of_their_mean_size": 10.6}}}, {"quantity": "the polar phase's d33 with its plane clamped, in pm/V", "methods_and_checks": ["DFT, for one domain at 0 K, from structures that the learned potential PET-MAD proposed. Each functional has its own relaxations. Signs are for an axis along the polarisation, as counted from the fluorite structure. This quantity wasn't checked against measurements in HfO2 or ZrO2."], "members": [{"member": "-2%", "r²SCAN+rVV10": -1.5, "r²SCAN": -1.17, "PBEsol": -1.45, "LDA": -1.75}, {"member": "0%", "r²SCAN+rVV10": -2.92, "r²SCAN": -2.68, "PBEsol": -2.96, "LDA": -3.13}, {"member": "2%", "r²SCAN+rVV10": -4.85, "r²SCAN": -4.97, "PBEsol": -5.0, "LDA": -4.88}], "agreement": {"margin": 0.05, "all methods": {"on_each_member's_sign": {"agree": 3, "disagree": 0}, "on_each_pair's_order": {"agree": 3, "disagree": 0}}, "r²SCAN against r²SCAN+rVV10": {"on_each_member's_sign": {"agree": 3, "disagree": 0}, "on_each_pair's_order": {"agree": 3, "disagree": 0}, "mean_difference": 0.15, "mean_absolute_difference_as_percent_of_the_mean_size": 7.4, "mean_absolute_difference_in_changes_between_members_as_percent_of_their_mean_size": 13.4}, "PBEsol against r²SCAN+rVV10": {"on_each_member's_sign": {"agree": 3, "disagree": 0}, "on_each_pair's_order": {"agree": 3, "disagree": 0}, "mean_difference": -0.0467, "mean_absolute_difference_as_percent_of_the_mean_size": 2.6, "mean_absolute_difference_in_changes_between_members_as_percent_of_their_mean_size": 6.0}, "LDA against r²SCAN+rVV10": {"on_each_member's_sign": {"agree": 3, "disagree": 0}, "on_each_pair's_order": {"agree": 3, "disagree": 0}, "mean_difference": -0.163, "mean_absolute_difference_as_percent_of_the_mean_size": 5.3, "mean_absolute_difference_in_changes_between_members_as_percent_of_their_mean_size": 6.6}}}, {"quantity": "the tetragonal phase's static permittivity normal to the film, with its fourfold axis in the film's plane", "methods_and_checks": ["DFT, for one domain at 0 K, from structures that the learned potential PET-MAD proposed. Each functional has its own relaxations. Against measurements, the static permittivity of stress-free cells in r²SCAN+rVV10 had errors of −31 to +145% (8 values) in HfO2 and its alloys and −11 to +27% (6 values) in ZrO2 and its alloys."], "members": [{"member": "-2%", "note": "In every method the tetragonal cell has distorted with the cell's own period, and only 53% of the Hf and Zr that could have eight bonds keep them. That can halve its permittivity.", "r²SCAN+rVV10": 30.1, "r²SCAN": 30.9, "PBEsol": 31.9, "LDA": 30.3}, {"member": "0%", "note": "In every method the tetragonal cell has distorted with the cell's own period, and only 50 to 53% of the Hf and Zr that could have eight bonds keep them. That can halve its permittivity.", "r²SCAN+rVV10": 34.9, "r²SCAN": 35.6, "PBEsol": 36.0, "LDA": 34.5}], "agreement": {"margin": 0.3, "all methods": {"on_each_member's_sign": {"agree": 2, "disagree": 0}, "on_each_pair's_order": {"agree": 1, "disagree": 0}}, "r²SCAN against r²SCAN+rVV10": {"on_each_member's_sign": {"agree": 2, "disagree": 0}, "on_each_pair's_order": {"agree": 1, "disagree": 0}, "mean_difference": 0.75, "mean_absolute_difference_as_percent_of_the_mean_size": 2.3, "mean_absolute_difference_in_changes_between_members_as_percent_of_their_mean_size": 2.1}, "PBEsol against r²SCAN+rVV10": {"on_each_member's_sign": {"agree": 2, "disagree": 0}, "on_each_pair's_order": {"agree": 1, "disagree": 0}, "mean_difference": 1.45, "mean_absolute_difference_as_percent_of_the_mean_size": 4.5, "mean_absolute_difference_in_changes_between_members_as_percent_of_their_mean_size": 14.6}, "LDA against r²SCAN+rVV10": {"on_each_member's_sign": {"agree": 2, "disagree": 0}, "on_each_pair's_order": {"agree": 1, "disagree": 0}, "mean_difference": -0.1, "mean_absolute_difference_as_percent_of_the_mean_size": 0.9, "mean_absolute_difference_in_changes_between_members_as_percent_of_their_mean_size": 12.5}}}, {"quantity": "the monoclinic phase's static permittivity normal to the film, with its long axis (when stress-free) along the film's normal and its twofold axis in the film's plane", "methods_and_checks": ["DFT, for one domain at 0 K, from structures that the learned potential PET-MAD proposed. Each functional has its own relaxations. Against measurements, the static permittivity of stress-free cells in r²SCAN+rVV10 had errors of −31 to +145% (8 values) in HfO2 and its alloys and −11 to +27% (6 values) in ZrO2 and its alloys."], "members": [{"member": "-2%", "r²SCAN+rVV10": 14.3, "r²SCAN": 14.5, "PBEsol": 14.9, "LDA": 14.3}, {"member": "0%", "r²SCAN+rVV10": 14.5, "r²SCAN": 14.8, "PBEsol": 15.2, "LDA": 14.5}], "agreement": {"margin": 0.2, "all methods": {"on_each_member's_sign": {"agree": 2, "disagree": 0}, "on_each_pair's_order": {"agree": 0, "disagree": 0, "too_close_to_tell": 1}}, "r²SCAN against r²SCAN+rVV10": {"on_each_member's_sign": {"agree": 2, "disagree": 0}, "on_each_pair's_order": {"agree": 0, "disagree": 0, "too_close_to_tell": 1}, "mean_difference": 0.25, "mean_absolute_difference_as_percent_of_the_mean_size": 1.7, "mean_absolute_difference_in_changes_between_members_as_percent_of_their_mean_size": null}, "PBEsol against r²SCAN+rVV10": {"on_each_member's_sign": {"agree": 2, "disagree": 0}, "on_each_pair's_order": {"agree": 0, "disagree": 0, "too_close_to_tell": 1}, "mean_difference": 0.65, "mean_absolute_difference_as_percent_of_the_mean_size": 4.5, "mean_absolute_difference_in_changes_between_members_as_percent_of_their_mean_size": null}, "LDA against r²SCAN+rVV10": {"on_each_member's_sign": {"agree": 2, "disagree": 0}, "on_each_pair's_order": {"agree": 0, "disagree": 0, "too_close_to_tell": 1}, "mean_difference": 0.0, "mean_absolute_difference_as_percent_of_the_mean_size": 0.0, "mean_absolute_difference_in_changes_between_members_as_percent_of_their_mean_size": null}}}]}